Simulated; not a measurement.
{"formula": "HfRhPdIn", "space_group": "F-43m", "property": "orbital make-up of the electronic states", "method": {"name": "r²SCAN, with Löwdin's projections of the states", "program": "our DFT code", "known_error": "In our tests on 61 crystals, our DFT code and VASP agreed within 0.05 eV on a centre and 1 point on a share nine times in ten, but another choice of orbitals often changes a share by 10 to 60% of itself, and typically moves a centre by 0.1 eV, or by 0.3 for an early metal's d and 0.7 for a metal's p."}, "notes": ["Our DFT code projects the states on free atoms' orbitals, made orthogonal by Löwdin's method, and our own script averages over energy, so counts and shares are approximate.", "A shell's centre is the mean energy of the middle 80% of its filled states, over all its element's atoms, and its marks are the means around their 10% and 90% points. Its count includes its share of the bonds, so a formally empty shell has one too.", "Energies are from the Fermi level, and states are counted down to −12 eV, or −17 for Hf 5d, In 5s and In 5p. A shell may have gaps between its marks, so its centre is a mean and needn't be a level. Weight in a distant band can pull a mark far out, and the centre too.", "Densities of states are of both spins, and are converged to about 5%, except beside narrow peaks and in dips. Those at the Fermi level are averaged over about 0.1 eV, so beside a steep edge they take in its tail.", "The rest of the states lies in shells that aren't named, such as most elements' outer s, or in no orbital, as between the atoms. Most metals' empty p shells aren't projected on, so their neighbours' counts and shares take in part of that weight.", "These states are calculated without spin–orbit coupling, which would split Hf 5d and In 5p."], "structure": {"cell": {"a": 6.496}, "sites": [["Hf", "4a", 0, 0, 0], ["Rh", "4c", 0.25, 0.25, 0.25], ["Pd", "4d", 0.75, 0.75, 0.75], ["In", "4b", 0.5, 0.5, 0.5]], "relaxed_in": "r²SCAN", "starting_structure": "a calculated one from the Alexandria database"}, "values": {"filled_shells": {"Hf 5d": {"electrons_per_atom": 2.8, "centre_eV": -3.08, "lower_mark_eV": -5.9, "upper_mark_eV": -0.5}, "Rh 4d": {"electrons_per_atom": 8.4, "centre_eV": -2.7, "lower_mark_eV": -4.5, "upper_mark_eV": -1.3}, "Pd 4d": {"electrons_per_atom": 9.2, "centre_eV": -3.86, "lower_mark_eV": -5.0, "upper_mark_eV": -2.1}, "In 5s": {"electrons_per_atom": 1.1, "centre_eV": -6.74, "lower_mark_eV": -8.3, "upper_mark_eV": -2.2}, "In 5p": {"electrons_per_atom": 2.4, "centre_eV": -3.43, "lower_mark_eV": -5.8, "upper_mark_eV": -0.5}}, "states_at_the_fermi_level_per_eV_per_atom": 0.57, "mean_states_per_eV_per_atom_in_ranges_from_the_fermi_level": {"−1.5 to 0 eV": 0.43, "−0.3 to 0 eV": 0.64, "0 to 0.3 eV": 0.53, "0 to 1.5 eV": 0.44}, "shares_at_the_fermi_level_percent": {"Rh 4d": 29, "Hf 5d": 27, "In 5p": 20, "Pd 4d": 14, "In 5s": 2, "the rest": 9}, "states_at_the_fermi_level_per_eV_per_atom_of_its_element": {"Hf 5d": 0.62, "Rh 4d": 0.67, "Pd 4d": 0.31, "In 5s": 0.039, "In 5p": 0.45}}, "ground_state": {"method": "r²SCAN", "program": "our DFT code", "energy_above_hull_meV_per_atom": 36, "magnetic_order": "none"}, "notes_on_the_results": {"notes": ["Within 1.5 eV of the Fermi level the density of states, per eV and atom and averaged over about 0.1 eV, is highest (0.81) at −0.55 eV. It stays above half of that from −0.72 to +0.93 eV. Within 1.5 eV of the Fermi level it is lowest (0.097) at −0.95 eV."]}, "run_times": {"this_property": ["Our DFT code, r²SCAN single point with density of states (4 atoms, 10×10×10 k-mesh, 18×18×18 k-mesh for the density of states): 27 s on 4 vCPUs (AMD EPYC)."]}}